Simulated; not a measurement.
{"formula": "SrAgScTe3", "space_group": "Pnma", "property": "point defect", "of": {"defect": "Sc vacancy"}, "method": {"name": "HSE06 supercell at one k-point, with the atoms held where r²SCAN+rVV10 left them after a search in PBEsol, and corrected for its size", "program": "VASP 6.6.1, with our DFT code for the band gap and the permittivities, and pydefect 0.10.1 for the correction", "known_error": "This sort of defect wasn't checked systematically, but donors' levels deeper than 0.1 eV were 0.3 eV from measured ones on average, and anion vacancies' 0.5 eV; it binds localised holes less deeply than our study in r²SCAN, by up to 2 eV in the widest gaps."}, "notes": ["Charges from +1 to −3 were calculated, in a supercell of 72 atoms whose images lie 11.3 Å apart. There, at one mean-value k-point, away from Γ, VASP relaxed 31 defect structures with PBEsol, and then, with r²SCAN+rVV10, the best at each charge that the defect held. A relaxation stops, often at its first step in the second functional, once it is predicted to gain under 4 meV more in the first or 8 meV in the second, and that gain is counted. One that runs out of steps may have up to 50 meV left. The size correction (after Kumagai and Oba) uses a static permittivity taken as 14.7 to 19.1 by axis. In our DFT code's perturbation theory with r²SCAN a polar vibration is too near zero in frequency to fix the permittivity, and that vibration is taken as real and very soft.", "At a charge of −1 or above, the vacancy's holes can bond the anions around it in many ways. So further starting structures brought those anions together, or moved one towards the empty site. The most promising new structures, if any, were also relaxed in r²SCAN+rVV10, and count where it finds them clearly lower. A still lower one isn't ruled out.", "The remaining notes are on the crystal's structure and ground state.", "r²SCAN+rVV10 puts Cu's and Ag's filled d levels too high, so such a compound's gap is typically 0.6 to 1.1 eV too narrow, and can close.", "With spin–orbit coupling a gap in r²SCAN+rVV10 is usually too narrow, so it needn't be nearer the real one than the gap without."], "caution": "Some of these results are doubtful; see the notes after them.", "values": {"host_band_gap_eV": 1.15, "stable_charges": [1, -1, -2, -3], "transition_levels": [{"charges": "+1/-1", "above_valence_band_eV": 0.15, "below_conduction_band_eV": 1.0}, {"charges": "-1/-2", "above_valence_band_eV": 0.23, "below_conduction_band_eV": 0.92}, {"charges": "-2/-3", "above_valence_band_eV": 0.32, "below_conduction_band_eV": 0.82}]}, "structure": {"cell": {"a": 14.368, "b": 4.301, "c": 11.276}, "sites": [["Ag", "4c", 0.0075, 0.25, 0.0859], ["Sr", "4c", 0.2756, 0.25, 0.5511], ["Sc", "4c", 0.4871, 0.25, 0.8296], ["Te", "4c", 0.1172, 0.25, 0.8683], ["Te", "4c", 0.1451, 0.25, 0.2616], ["Te", "4c", 0.3987, 0.25, 0.0643]], "relaxed_in": "r²SCAN+rVV10", "starting_structure": "a calculated one from the Open Quantum Materials Database"}, "ground_state": {"method": "r²SCAN+rVV10", "program": "our DFT code", "energy_above_hull_meV_per_atom": 0, "magnetic_order": "none"}, "notes_on_the_results": {"notes": ["VASP then ran HSE06 on six of the defect's structures and on the perfect cell, with the atoms held. Those are the states that were stable in r²SCAN or might become so, and the hybrid hasn't tested any other charge. The valence-band top is the perfect cell's highest level, moved by r²SCAN's step from its k-point to the true top, and the gap of 1.1 eV is HSE06's by our DFT code. These values leave out spin–orbit coupling, which narrows the ground state's gap by 0.16 eV.", "As the Fermi level rises through the gap, the defect's charge goes from +1 to −1, then −2, then −3. (+1/−1) lies 0.15 eV above the valence-band top and 1.00 eV below the conduction-band bottom. It takes more than one electron at once (negative U), and there the charge 0 lies 0.14 eV higher. (−1/−2) lies 0.23 eV above the valence-band top and 0.92 eV below the conduction-band bottom. (−2/−3) lies 0.32 eV above the valence-band top and 0.82 eV below the conduction-band bottom.", "Counting from the valence-band top, the study from r²SCAN+rVV10's energies, in the same gap, has (+1/−2) unsettled at 0.07 eV; (−2/−3) at 0.38 eV. That study's energy at a charge of −2 isn't plain r²SCAN's, whose self-interaction tends to spread a carrier. The trapped hole's energy is taken from its orbital, as calculated in the same structure without that carrier.", "At a charge of −3, its 6 nearest Te (at first 2.91 to 2.97 Å away) move about 0.05 Å outwards, and its 2 nearest Ag (at first 3.49 Å away) move about 0.1 Å inwards. At a charge of −2, with one unpaired electron and 48% of the atoms' spin on one Te, its 6 nearest Te (at first 2.91 to 2.97 Å away) move about 0.05 Å outwards, and its 2 nearest Ag (at first 3.49 Å away) move about 0.1 Å inwards. At a charge of −1, its 6 nearest Te (at first 2.91 to 2.97 Å away) move by up to 0.2 Å outwards and 0.5 Å inwards, and its 2 nearest Ag (at first 3.49 Å away) move about 0.15 Å inwards, and two Te have formed a bond of 2.86 Å. At a charge of +1, one Te atom nearby moves 2.3 Å, into the empty site, and then has 4 Te at 2.89 to 3.11 Å.", "With self-interaction taken out, the study in r²SCAN traps a hole 0.38 eV from the valence-band top, at a charge of −2. Methods can differ by half an eV or more on such a carrier, even on one structure.", "These further numbers aren't settled. Another state at a charge of −2 isn't counted, since a carrier has a wide orbital, which in so small a cell gains too much by exchange with itself. If it is counted, then by HSE06's own states, at +1, 0, −1, −2 and −3, (+1/−2) lies 0.14 eV above the valence-band top, and (−2/−3) lies 0.43 eV above the valence-band top. The energy of so spread a hole depends on the cell. At its one k-point, the perfect crystal's highest filled level lies 0.29 eV below the valence-band top, and the hole gains up to 0.06 eV by exchange with itself.", "At a charge of +1 it has in effect become Te on Sc's site beside a vacancy of Te. No barrier to that change was calculated, so a plain vacancy may persist, with other levels. Only the nearest neighbours are listed, so longer bonds may be left out.", "The charge −2 is stable by only 0.04 eV, which is within this method's error, so it may not be stable at all.", "The remaining notes are on the crystal's structure and ground state.", "The ground state's band edges weren't searched for again with spin–orbit coupling, so its gap with that may be too wide."]}, "run_times": {"this_property": ["Our DFT code, r²SCAN single point (24 atoms, 12 k-points): 25 s on 4 vCPUs (AMD EPYC).", "Our DFT code, r²SCAN single point (24 atoms, 56 k-points): 16 s on 16 vCPUs (AMD EPYC).", "Our DFT code, r²SCAN single point with band energies, 2 runs (24 atoms, 40 k-points): 15 s (bands at 4 k-points) and 51 s (bands at 64 k-points) on 16 vCPUs (AMD EPYC).", "Our DFT code, r²SCAN single point with band energies (24 atoms, 32 k-points, bands at 4 k-points): 75 s on 4 vCPUs (Intel Xeon).", "Our DFT code, HSE06 single point, 2 runs (24 atoms, 12 k-points): 2.7 to 2.9 min each on 32 vCPUs (Intel Xeon).", "Our DFT code, r²SCAN DFPT Γ-point phonons, permittivity and Born charges with their ground state (24 atoms, 56 k-points, 240-point k-mesh for the density and further k-points of its own for the field's response): 22 min on 16 vCPUs (Intel Xeon).", "pydefect, finite-size charge corrections, 45 runs: 2 to 4 s each on 4 vCPUs (AMD EPYC), summing to 2.1 min.", "Its runs, timed or not, include those on the perfect crystal, and the semilocal search for the defect's structures."]}}